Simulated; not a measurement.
{"formula": "HfIrSn", "space_group": "P-62m", "property": "shifts of the vibrations at Γ with pressure", "method": {"name": "harmonic modes at Γ, from force constants by perturbation theory in r²SCAN, in cells with 2% less and more volume, with the shape and atoms relaxed", "program": "The DFT code, with our own scripts for the modes and their slopes", "known_error": "In our only test on a metal, Sb, the slope was nearly twice the measured one, while in 14 insulators without moments, half of 62 measured slopes, all under 10 cm⁻¹ per GPa, were met within 0.4."}, "notes": ["A Grüneisen parameter is −d ln ν/d ln V, and a slope is that times the frequency over the bulk modulus, both at zero pressure and 0 K.", "In our tests, two codes' Grüneisen parameters differed by up to 0.15 for lines above 170 cm⁻¹, and mostly by up to 0.4 for those from 90 to 150, and none under 90 was compared. For a line near 90 cm⁻¹ that pressure softens fast, they were −5.9 and −4.4.", "In our tests on 20 non-magnetic metals in r²SCAN, 1.5 times the k-points along each axis changed the highest line's Grüneisen parameter by 3% or less in 18, and by 10 and 14% in the other two.", "The k-points can move a metal's low modes far: in our tests a denser mesh raised one by half in one metal, and made a large imaginary one real in another.", "The values leave out spin–orbit coupling.", "The remaining notes are on the crystal's structure and ground state.", "A real form can lie above another if it is made at high pressure or temperature. DFT can also misrank two forms, as r²SCAN puts rutile above anatase, and hcp Co above bcc."], "caution": "Some of these results are doubtful; see the notes after them.", "values": {"highest_mode_slope_cm-1_per_GPa": 1.9, "highest_mode_gruneisen_parameter": 1.64, "least_gruneisen_parameter_of_modes_from_50_cm-1": 1.2, "modes": [{"frequency_cm-1": 69, "symmetry": "E′", "allowed_in": "Raman and infrared", "gruneisen_parameter": 6.8, "slope_cm-1_per_GPa": 2.6, "kinetic_energy_and_motion": "Hf 72%, Ir 24%"}, {"frequency_cm-1": 69, "symmetry": "A1″", "allowed_in": "neither Raman nor infrared", "gruneisen_parameter": 3.8, "slope_cm-1_per_GPa": 1.5, "kinetic_energy_and_motion": "Ir 100%"}, {"frequency_cm-1": 71, "symmetry": "A2″", "allowed_in": "infrared", "gruneisen_parameter": 4.3, "slope_cm-1_per_GPa": 1.7, "kinetic_energy_and_motion": "Ir 81%"}, {"frequency_cm-1": 84, "symmetry": "A2′", "allowed_in": "neither Raman nor infrared", "gruneisen_parameter": 2.7, "slope_cm-1_per_GPa": 1.3, "kinetic_energy_and_motion": "Hf 76%, Sn 24%"}, {"frequency_cm-1": 90, "symmetry": "E″", "allowed_in": "Raman", "gruneisen_parameter": 3.2, "slope_cm-1_per_GPa": 1.6, "kinetic_energy_and_motion": "Hf 99%"}, {"frequency_cm-1": 103, "symmetry": "E′", "allowed_in": "Raman and infrared", "gruneisen_parameter": 1.2, "slope_cm-1_per_GPa": 0.7, "kinetic_energy_and_motion": "Ir 67%, Sn 29%"}, {"frequency_cm-1": 105, "symmetry": "A1′", "allowed_in": "Raman", "gruneisen_parameter": 2.0, "slope_cm-1_per_GPa": 1.2, "kinetic_energy_and_motion": "Hf 89%"}, {"frequency_cm-1": 125, "symmetry": "A2″", "allowed_in": "infrared", "gruneisen_parameter": 1.7, "slope_cm-1_per_GPa": 1.2, "kinetic_energy_and_motion": "Hf 52%, Ir 28%, Sn 20%"}, {"frequency_cm-1": 128, "symmetry": "E′", "allowed_in": "Raman and infrared", "gruneisen_parameter": 1.4, "slope_cm-1_per_GPa": 1.0, "kinetic_energy_and_motion": "Ir 54%, Hf 46%"}, {"frequency_cm-1": 140, "symmetry": "E′", "allowed_in": "Raman and infrared", "gruneisen_parameter": 2.3, "slope_cm-1_per_GPa": 1.8, "kinetic_energy_and_motion": "Ir 60%, Hf 37%"}, {"frequency_cm-1": 150, "symmetry": "E″", "allowed_in": "Raman", "gruneisen_parameter": 1.5, "slope_cm-1_per_GPa": 1.3, "kinetic_energy_and_motion": "Sn 99%"}, {"frequency_cm-1": 183, "symmetry": "A2′", "allowed_in": "neither Raman nor infrared", "gruneisen_parameter": 1.56, "slope_cm-1_per_GPa": 1.6, "kinetic_energy_and_motion": "Sn 76%, Hf 24%"}, {"frequency_cm-1": 190, "symmetry": "E′", "allowed_in": "Raman and infrared", "gruneisen_parameter": 1.81, "slope_cm-1_per_GPa": 1.9, "kinetic_energy_and_motion": "Sn 70%, Ir 26%"}, {"frequency_cm-1": 203, "symmetry": "E′", "allowed_in": "Raman and infrared", "gruneisen_parameter": 2.02, "slope_cm-1_per_GPa": 2.3, "kinetic_energy_and_motion": "Sn 70%, Ir 30%"}, {"frequency_cm-1": 203, "symmetry": "A1′", "allowed_in": "Raman", "gruneisen_parameter": 1.81, "slope_cm-1_per_GPa": 2.1, "kinetic_energy_and_motion": "Sn 89%"}, {"frequency_cm-1": 208, "symmetry": "A2″", "allowed_in": "infrared", "gruneisen_parameter": 1.64, "slope_cm-1_per_GPa": 1.9, "kinetic_energy_and_motion": "Ir 52%, Sn 47%"}], "bulk_modulus_GPa": 178, "percent_change_of_axes_for_1_percent_of_volume": {"a": 0.26, "c": 0.47}}, "structure": {"cell": {"a": 7.302, "c": 3.697}, "sites": [["Hf", "3f", 0.3945, 0, 0], ["Ir", "1a", 0, 0, 0], ["Ir", "2d", "1/3", "2/3", 0.5], ["Sn", "3g", 0.7326, 0, 0.5]], "relaxed_in": "r²SCAN", "starting_structure": "a calculated one from the Materials Project"}, "ground_state": {"method": "r²SCAN", "program": "dft", "energy_above_hull_meV_per_atom": 43, "magnetic_order": "none"}, "notes_on_the_results": {"notes": ["If it's really a metal, free electrons largely hide the infrared lines.", "Its harmonic spectrum, by frozen waves, has a mode of 81i cm⁻¹ at A, so the crystal may distort at 0 K, and all of this is for the undistorted structure.", "The remaining notes are on the crystal's structure and ground state.", "The crystal lies 43 meV per atom above another structure of this formula, one from OQMD in space group F-43m."]}, "run_times": {"this_property": ["r²SCAN relaxation in a fixed cell, 7 runs (9 atoms, 637 k-points): from 10 s (1 step) to 20 s (3 steps) on 16 vCPUs (AMD EPYC), summing to 1.8 min.", "r²SCAN DFPT Γ-point phonons with their ground state, 3 runs (9 atoms, 637 k-points): 19 to 24 min each on 16 vCPUs (AMD EPYC), summing to 66 min.", "Together these used 18 vCPU-hours."]}}